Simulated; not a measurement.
{"step": "Rh(CH2CHCH2)(CO)2* → Rh(CH2CHCH2)(CO)* + CO*", "covered_by": "CH3*, 12 in the cell, or 7.6 a nm²", "face": "MnP-type RhSi(011)", "about": "Part of a network of reactions for the thermal atomic layer deposition of RhSi on itself. The slab was cut from the crystal at rev-vdW-DF2's lattice (a = 5.570, b = 3.107, c = 6.393 Å), and is 7.0 Å thick, with its lowest 50% of atoms held and Si outermost. In rev-vdW-DF2 it had the lowest surface energy of 38 endings of 9 low-index faces that aren't polar, each in its smallest cell, at chemical potentials midway between those of the film's equilibria with its two neighbouring solids. In rev-vdW-DF2's tests of this slab with Cl, CO and an adatom, a finer k-mesh than the energies' moved an energy of adsorption by up to 0.02 eV (1.2%), and more held layers by 0.05 eV (3.8%), where the percentages are of those energies' mean size. The film is taken to be this form of the crystal, though it may grow in another, or be amorphous.", "method": "Plane-wave PAW DFT in our DFT code. rev-vdW-DF2 made the structures and vibrations, from starts that learned potentials proposed, and r²SCAN+rVV10, optB88-vdW and RPBE are single points on those structures. optB88-vdW is close kin to rev-vdW-DF2, so their agreement shows little. RPBE has no dispersion, so it binds large fragments too weakly, to the slab and to each other. A star marks what is adsorbed. Energies are electronic, with no zero-point energy unless they say so. PET-MAD ran with D3 dispersion. The slab is Rh48Si48, with its lowest 48 atoms held, in a cell of 1.58 nm² by 25 Å, with a dipole correction. Its k-mesh is 2×2 shifted for structures and 2×2 shifted for energies, which are extrapolated from a Gaussian smearing of 0.2 eV. Each energy had a search for lower electronic states. rev-vdW-DF2's also tested for a magnet, and the other methods have spin only where it found one. In a bond or a structure the slab's atoms are marked (s) and the layer's (l), and z is from the slab's highest atom under the layer alone. Atoms count as bonded within 1.22 times the sum of their covalent radii plus 0.1 Å, and hollows of different stacking aren't told apart. Wavenumbers are with the slab held still, so by the reduced mass the stretch of a bond to one of its atoms is too low, by up to about half where that atom is much the lighter. The layer is held still too, so the stretch of a heavy atom's bond to one of its light atoms can be several times too low. The layer's copies are spectators, and whatever the equation names is added to them. Every structure has that same count, which stay whole on the slab but are arranged anew, and its energy is taken against the layer alone, as its own search arranged it, which needn't be the lowest way. What is added can squeeze the spectators into the rest of a small cell, which can cost more than on a wide face at this coverage. Only a metal atom that is added, bare or in a complex, may bond to spectators, and not if one of its ligands is their like. Any other bond to one counts as another species, and so as another step. Whether such a layer would form, or last at a process's temperature, isn't tested here. Each reactant and product is at its lowest found, in a cell of its own with the whole layer. But Rh(CH2CHCH2)(CO)2* was sought by landing the free molecule, so a lower form may lie behind a barrier. A path may pass through such a form, and the values still count from the given one.", "the_layer_alone_in_rev-vdW-DF2": {"copies_by_their_bonds": {"C to 1 Si": 8, "C to 1 Rh": 4}}, "search": "The learned potential PET-MAD began 18 scans and 40 guesses with the bonds half made, tried tops in 64 further arrangements of the spectators, and refined the lowest. Another search began from a low pose of Rh(CH2CHCH2)(CO)2* that DFT had relaxed, and DFT also tried pulling that apart. DFT tried only the lowest few paths, and a lower one may exist. Moves between sites, of the spectators too, are taken to be faster than the step.", "known_errors": ["Against 15 barriers of small molecules on Ru, Rh, Ir and NiAl, derived from measurements (three are those of functionals that match molecular beams, one of them RPBE), the mean absolute error was 0.41 eV (46% of the mean size) in rev-vdW-DF2, 0.50 (55%) in r²SCAN+rVV10, 0.35 (39%) in optB88-vdW and 0.16 (18%) in RPBE. On average rev-vdW-DF2 put the 7 from the gas 0.56 eV (77%) too low, the 5 splittings on the surface 0.29 eV (31%) too low and the 3 recombinations 0.28 eV (22%) too high. In rev-vdW-DF2, 29 differences between them of over 0.2 eV (0.87 on average) were 58% off, and 86% had the right sign. So rev-vdW-DF2 missed our pass mark (0.2 eV and 25%, with differences under 50% off and 85% right in sign). RPBE met it. Trends between faces are barely tested. No measured case had a halogen, a precursor or a large ligand, or was on Mo or a silicide.", "In all 26 whole reactions that were checked against tabulated enthalpies (of metal halides, carbonyls and RuO₄), all four methods put the way from the gaseous precursor to the film too far uphill, by a mean 1.6 to 1.9 eV a molecule (47% to 57% of the mean size). Their spread doesn't show this error, and how it's shared among the steps is unknown.", "That check is of clean faces. Among spectators only two values were checked, water's binding among O on Ru and CO's barrier to burning among O on Rh (with 0.44 of a layer, against the measured 0.5), and the mean absolute error was 0.18 eV (20% of the mean size) in rev-vdW-DF2, 0.33 (37%) in r²SCAN+rVV10, 0.18 (21%) in optB88-vdW and 0.27 (30%) in RPBE. These are too few for a pass.", "A lower arrangement may exist. A fragment that is no step's reactant has seldom had such a start.", "Of 161 random states and tops on covered faces, a search twice as long from another seed found one lower by over 0.1 eV for 29 (18%), by 1.12 eV at most, and only a higher one for 25. It found one for 1 of the 2 that had none.", "In 14 random cases with no spin in the narrower cells, VASP's r²SCAN+rVV10 gave the saddles' heights over their two ends within 0.008 eV of this program's on average (1.0% of their mean size), and 0.04 eV at worst."], "outcome": "The top is a saddle that was converged on DFT's forces, with a negative curvature along its mode. DFT relaxations from its two sides gave the structures before and after it. Those could stop at 0.05 eV/Å, so either may be a shelf and no true minimum.", "top_above_the_reactants_eV": {"covered": {"rev-vdW-DF2": 0.93, "r²SCAN+rVV10": 1.06, "optB88-vdW": 0.89, "RPBE": 0.84, "range": "0.22 eV, 24% of their mean size (0.17 eV without RPBE)"}, "clean": {"rev-vdW-DF2": 0.5, "r²SCAN+rVV10": 0.57, "optB88-vdW": 0.42, "RPBE": 0.41}}, "top_above_the_free_molecule_eV": {"covered": {"rev-vdW-DF2": 0.02, "r²SCAN+rVV10": -0.16, "optB88-vdW": 0.22, "RPBE": 3.31, "range": "3.47 eV, 374% of their mean size (0.38 eV without RPBE)", "signs": "differ"}, "clean": {"rev-vdW-DF2": -2.33, "r²SCAN+rVV10": -2.58, "optB88-vdW": -2.31, "RPBE": -0.63}}, "rise_of_the_top_from_the_clean_face_eV": {"rev-vdW-DF2": 2.35, "r²SCAN+rVV10": 2.42, "optB88-vdW": 2.53, "RPBE": 3.94, "range": "1.59 eV, 57% of their mean size (0.18 eV without RPBE)", "signs": "agree"}, "entrance": {"about": "A rough estimate of what it costs to get through the layer. PET-MAD pressed the molecule through the layer onto the slab and lifted it off in several ways, and DFT relaxed only the highest point of the lowest one or two, with the height of its centre held and springs that keep its bonds from stretching far, which can raise it. A point whose layer then moved by over 0.8 Å is passed over, so the easiest way in may be lower. It lay 2.0 Å from the slab. That is no saddle, it includes any rearranging of the layer, and the factor has no entropy. In rev-vdW-DF2 it takes 0.8 eV/Å to hold it there, so it's on a steep slope, and the top lies elsewhere. The layer moved by up to 0.7 Å in that relaxation, so a point further in may lie higher.", "above_the_free_molecule_eV": {"rev-vdW-DF2": 0.53, "r²SCAN+rVV10": 0.38, "optB88-vdW": 0.38, "RPBE": 2.71, "range": "2.33 eV, 233% of their mean size (0.15 eV without RPBE)", "signs": "agree"}, "°C": [200, 300, 400], "log10_Boltzmann_factor": {"rev-vdW-DF2": [-5.6, -4.7, -4.0], "r²SCAN+rVV10": [-4.1, -3.4, -2.9], "optB88-vdW": [-4.0, -3.3, -2.8], "RPBE": [-28.9, -23.9, -20.3], "range": [24.9, 20.6, 17.5], "range_without_RPBE": [1.6, 1.4, 1.2]}}, "rates": {"about": "By transition-state theory, at kT/h over the highest in free energy of the top and the two sides, with no tunnelling, diffusion or count of equivalent paths. Where two fragments meet, a constant is per site, and is to be multiplied by both coverages. The adsorbate's atoms vibrate harmonically on a rigid slab, with imaginary modes and those under 50 cm⁻¹ raised to that, which understates the entropy of what is loosely bound. They leave out the layer's own vibrations and the entropy of its arrangements. The products apart have no energy here, so no rise to them is counted.", "°C": [200, 300, 400], "forward": {"rev-vdW-DF2_zero_point_change_to_the_top_eV": -0.05, "rev-vdW-DF2_prefactor_over_the_top_at_300_°C_per_s": "1.3e+13", "log10_rate_constant_per_s": {"rev-vdW-DF2": [3.7, 5.4, 6.6], "r²SCAN+rVV10": [2.3, 4.2, 5.6], "optB88-vdW": [4.2, 5.8, 6.9], "RPBE": [4.7, 6.2, 7.3], "range": [2.4, 2.0, 1.7], "range_without_RPBE": [1.9, 1.6, 1.3]}}, "from_the_gas": {"about": "Of an ideal gas that is trapped at every collision, and then either leaves or takes this step, on 15 sites a nm². It assumes a free way to where the path begins, which may be a ready hole in the layer, so the real chance may be orders of magnitude lower, as by the entrance's factor.", "collisions_per_site_and_s_at_10_Pa": [5700.0, 5200.0, 4800.0], "log10_chance_per_collision_if_the_way_in_is_free": {"rev-vdW-DF2": [-8.6, -8.4, -8.3], "r²SCAN+rVV10": [-6.7, -6.9, -6.9], "optB88-vdW": [-10.7, -10.2, -9.8], "RPBE": [-43.7, -37.4, -32.9], "range": [37.0, 30.5, 26.0], "range_without_RPBE": [4.0, 3.3, 2.9]}}}, "in_rev-vdW-DF2": {"apart": {"Rh(CH2CHCH2)(CO)2*": "Rh to 4 Rh and 2 Si; C to 1 Si; C to 1 Rh (×2)"}, "along_the_path": {"before": {"eV_against_the_top_on_the_structures_mesh": -0.51, "parting_Rh1–C12_Å": 2.07, "bonded": "Rh to 4 Rh and 2 Si; C to 1 Si; C to 1 Rh (×2)"}, "top": {"eV_against_the_top_on_the_structures_mesh": 0.0, "parting_Rh1–C12_Å": 3.55, "bonded": "Rh to 4 Rh and 2 Si; C to 1 Si; C to 1 Rh; C to 2 Rh"}, "after": {"eV_against_the_top_on_the_structures_mesh": -0.05, "parting_Rh1–C12_Å": 3.92, "bonded": "Rh to 4 Rh and 2 Si; C to 1 Si; C to 1 Rh; C to 2 Rh"}}, "at_the_top": {"bonds_to_the_slab_Å": {"Rh1–Si(s)": [2.42, 2.43], "Rh1–Rh(s)": [2.73, 2.74, 2.88, 3.01], "C2–Si(s)": [1.94], "C10–Rh(s)": [2.13], "C12–Rh(s)": [1.96, 2.36]}, "own_bonds_Å": {"Rh1–C5": 2.29, "C2–C5": 1.51, "Rh1–C7": 2.25, "C5–C7": 1.39, "Rh1–C10": 1.92, "C10–O11": 1.19, "C12–O13": 1.18}, "bader_charge_e": -1.41, "bader_charges_e": {"Rh1": -0.11, "C2": -0.6, "C5": -0.08, "C7": -0.1, "C10": 0.79, "O11": -1.14, "C12": 0.79, "O13": -1.12}, "work_function_eV": {"the_layer_alone": 4.35, "with_it": 4.42}, "wavenumbers_cm-1": "138i 98 134 154 162 181 185 192 213 223 249 311 356 370 390 401 408 430 506 553 678 704 878 899 924 1008 1089 1177 1252 1368 1397 1502 1765 1822 2917 3018 3039 3122 3171", "to_the_nearest_spectators_Å": ["O11–H(l) 2.14", "H6–C(l) 2.32", "C2–H(l) 2.37"], "structure_Å": "Rh1 0.00 0.00 0.68; C2 2.33 -1.76 1.89; H3 2.91 -0.93 2.31; H4 2.67 -2.68 2.40; C5 0.86 -1.54 2.14; H6 0.21 -2.39 1.98; C7 0.35 -0.47 2.85; H8 1.00 0.29 3.29; H9 -0.66 -0.54 3.27; C10 0.76 1.72 1.04; O11 1.25 2.38 1.91; C12 -2.37 -2.64 0.74; O13 -2.24 -3.11 1.81; Si(s) -0.19 -0.12 -1.73; Rh(s) 0.14 2.21 -0.93; Rh(s) 0.60 -2.29 -1.17; Rh(s) -2.13 -1.35 -0.71; Rh(s) 2.20 0.32 -0.91; Si(s) -2.13 1.07 0.31; Si(s) 2.69 -1.88 -0.02; Rh(s) -3.70 -3.65 -0.93; H(l) 3.05 1.29 2.30; C(l) 0.43 -4.70 1.88; H(l) 4.69 -1.62 1.67"}}, "notes": ["On the clean face, the Rh–C distance is already 2.80 Å in the minimum before the saddle, which is past what counts as a bond.", "In RPBE the reactant lies above the free molecule at this structure, so barriers and rates from that state mean little there."], "run_times": ["a search for a fragment's layers with the learned potential PET-MAD (176 atoms): 6,219 s on 16 vCPUs (AMD EPYC).", "anneals by molecular dynamics, and relaxations with a learned potential, and not DFT (144 atoms): 70 s on one shared H100.", "relaxations with a learned potential, and not DFT (144 atoms): 1 s on one shared H100.", "rev-vdW-DF2 relaxation of a slab in our DFT code, 5 runs (144 atoms): 134 to 368 s each on 16 vCPUs (AMD EPYC, Intel Xeon).", "rev-vdW-DF2 single point on a slab in our DFT code, with a search for lower electronic states, 4 runs (144 to 157 atoms): 41 to 626 s each on 16 vCPUs (AMD EPYC, Intel Xeon).", "a search for a fragment's poses with the learned potential PET-MAD (109 atoms): 1,769 s on 16 vCPUs (AMD EPYC).", "a search for a step's saddles with the learned potential PET-MAD, 3 runs (109 to 157 atoms): 2,242 to 3,256 s each on 16 vCPUs (AMD EPYC, Intel Xeon).", "a search for a fragment's poses among spectators with the learned potential PET-MAD (157 atoms): 2,293 s on 16 vCPUs (Intel Xeon).", "rev-vdW-DF2 search for a saddle and its ends in our DFT code, with the learned potential PET-MAD choosing the steps, 3 runs (157 atoms): 1,396 to 3,608 s each on 16 vCPUs (Intel Xeon).", "r²SCAN+rVV10 single point on a slab in our DFT code, with a search for lower electronic states, 2 runs (144 to 157 atoms): 160 to 523 s each on 16 vCPUs (AMD EPYC, Intel Xeon).", "optB88-vdW single point on a slab in our DFT code, with a search for lower electronic states, 2 runs (144 to 157 atoms): 93 to 114 s each on 16 vCPUs (Intel Xeon).", "RPBE single point on a slab in our DFT code, with a search for lower electronic states, 2 runs (144 to 157 atoms): 32 to 44 s each on 16 vCPUs (AMD EPYC, Intel Xeon).", "rev-vdW-DF2 force constants of an adsorbate by finite differences in our DFT code, 3 runs (157 atoms): 675 to 1,578 s each on 16 vCPUs (AMD EPYC, Intel Xeon)."]}